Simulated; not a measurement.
{"formula": "RbNaZn2P2", "space_group": "P-3m1", "property": "doping limits", "method": {"name": "r²SCAN supercells of the charged native defects, at one k-point, corrected for their size, and set against HSE06's band edges", "program": "VASP 6.6.1, with our DFT code for the band edges and the permittivity, and pydefect 0.10.1 for the correction", "known_error": "Where two crystals' limits differed by 0.75 eV or more, the one with the lower value had reached the higher measured carrier density in 26 of 26 p-type pairs, mostly against three oxides, and 36 of 47 n-type ones, and in wide gaps the limits can be too hopeful by 0.7 eV or more."}, "notes": ["The limits are from vacancies of Rb, Na, Zn and P; interstitial Rb, Na, Zn and P; the antisites P on Rb, P on Na, P on Zn, Rb on P, Na on P, Zn on P, Zn on Rb, Zn on Na and Na on Zn. Net charges are in brackets, with any spin. With its electrons paired, each is taken at its usual charges, or, if it has none, at growing charges of both signs, up to one that is too great for it, and beyond 4 only as far as its ions' full charges lead. Unpaired electrons are tried where one of those states has a level for them. A listed state needn't be the defect's stable one anywhere in the gap, and at a high charge may include carriers that the host traps beside it. The supercell has 54 atoms, and its images lie 11.9 Å apart. There, at one mean-value k-point, away from Γ, VASP relaxed 114 defect structures with PBEsol, and then, with r²SCAN, each defect's best at each charge that it held. A relaxation stops, often at its first step in the second functional, once it is predicted to gain under 4 meV more in the first or 8 meV in the second, and that gain is counted. One that runs out of steps may have up to 50 meV left. The size correction (after Kumagai and Oba) uses a static permittivity of 8.8 to 13.1 by axis.", "A limit is the Fermi level at which the first of these native defects costs nothing, and says nothing of whether a dopant dissolves or is shallow.", "The remaining notes are on the crystal's structure and ground state.", "The gap in r²SCAN is typically 20 to 30% too narrow, by our tests."], "structure": {"cell": {"a": 4.046, "c": 9.678}, "sites": [["Rb", "1a", 0, 0, 0], ["Na", "1b", 0, 0, 0.5], ["Zn", "2d", "1/3", "2/3", 0.2854], ["P", "2d", "1/3", "2/3", 0.7206]], "relaxed_in": "r²SCAN", "starting_structure": "a calculated one from the Open Quantum Materials Database"}, "values": {"host_band_gap_eV": 1.61, "p_type_limit_above_valence_band_eV": -0.7, "n_type_limit_below_conduction_band_eV": -0.15, "growth_for_these_limits": "the best for each doping"}, "ground_state": {"method": "r²SCAN", "program": "our DFT code", "energy_above_hull_meV_per_atom": 0, "magnetic_order": "none"}, "notes_on_the_results": {"notes": ["Aligned by the mean electrostatic potential, HSE06's valence-band top lies 0.30 eV below r²SCAN's, and its conduction-band bottom level with r²SCAN's, whose gap is 1.31 eV with the supercell's settings. The chemical potentials are bounded by the crystal's competing phases, calculated in our DFT code with r²SCAN at 0 K. Any lower form of its own formula is ignored.", "p-type limit: −0.70 eV, counted from the valence-band top into the gap, and so inside the band. Only with the Fermi level there would the P vacancy (3+), interstitial Zn (2+) and P on Zn (2+, spin 1/2) cost nothing. This is in the growth that favours p-type doping most, with chemical potentials, counted from the elements at 0 K, of −0.59 eV for Rb, −0.59 eV for Na, −0.48 eV for Zn and −0.59 eV for P, in equilibrium with solid RbZnP (structure by analogy).", "In that growth, with the Fermi level at the valence-band top, the formation energies, in the order in which the donors would pin it, are 2.09 eV for the P vacancy (3+), 1.40 eV for interstitial Zn (2+), 1.40 eV for P on Zn (2+, spin 1/2), 2.16 eV for P on Zn (3+), 3.45 eV for Rb on P (4+), 3.73 eV for Na on P (4+), 3.00 eV for Zn on P (3+), 3.05 eV for Na on P (3+, spin 1/2), 2.08 eV for the P vacancy (2+, spin 1/2), 3.44 eV for Rb on P (3+, spin 1/2), 3.47 eV for interstitial P (3+), 1.16 eV for P on Zn (+), 1.23 eV for interstitial Na (+), 2.50 eV for Zn on P (2+, spin 1/2), 2.51 eV for interstitial P (2+, spin 1/2), 1.35 eV for Zn on Na (+), 1.44 eV for Zn on Rb (+), 2.88 eV for Na on P (2+), 2.97 eV for P on Na (2+), 3.85 eV for Rb on P (2+), 3.89 eV for P on Rb (2+), 1.97 eV for interstitial Zn (+, spin 1/2), 2.33 eV for interstitial Rb (+), 2.38 eV for the P vacancy (+), 2.57 eV for Zn on P (+), 2.74 eV for interstitial P (+), 2.76 eV for P on Rb (+, spin 1/2), 2.84 eV for P on Na (+, spin 1/2) and 3.74 eV for Na on P (+, spin 1/2). Where a defect costs more at a greater charge, by these energies it never takes that charge with the Fermi level in the gap. Around the P vacancy (3+), its 3 nearest Zn (at first 2.34 Å away) move about 0.65 Å outwards.", "n-type limit: −0.15 eV, counted from the conduction-band bottom into the gap, and so inside the band. Only with the Fermi level there would the Rb vacancy (−) cost nothing. By HSE06's edges that is too near the edge to tell whether n-type doping is hindered. This is in the growth that favours n-type doping most, with chemical potentials, counted from the elements at 0 K, of −0.20 eV for Rb, −0.20 eV for Na, −0.08 eV for Zn and −1.38 eV for P, in equilibrium with solid RbZnP (structure by analogy), solid NaZn₁₃ from the Materials Project and solid Na₁₁Zn₂P₅ (structure by analogy). The limit depends on how stable solid RbZnP and solid Na₁₁Zn₂P₅ really are, for which only a predicted structure was used.", "In that growth, with the Fermi level at the conduction-band bottom, the formation energies, in the order in which the acceptors would pin it, are 0.15 eV for the Rb vacancy (−), 0.84 eV for the Zn vacancy (2−), 0.68 eV for the Na vacancy (−), 0.69 eV for Na on Zn (−), 3.09 eV for P on Rb (4−), 2.55 eV for interstitial P (3−), 2.79 eV for the P vacancy (3−), 2.83 eV for Zn on P (3−), 2.94 eV for P on Rb (3−, spin 1/2), 2.00 eV for P on Rb (2−), 4.06 eV for P on Na (4−), 2.04 eV for Zn on P (2−, spin 1/2), 2.17 eV for interstitial P (2−, spin 1/2), 2.20 eV for the P vacancy (2−, spin 1/2), 2.45 eV for P on Na (2−), 1.48 eV for the Zn vacancy (−, spin 1/2), 1.63 eV for interstitial P (−), 1.81 eV for Zn on P (−, spin 1), 4.29 eV for Na on P (2−), 5.33 eV for Rb on P (2−), 2.75 eV for P on Rb (−, spin 1/2), 2.87 eV for the P vacancy (−), 3.26 eV for P on Na (−, spin 1/2), 3.88 eV for Na on P (−, spin 1/2) and 4.93 eV for Rb on P (−, spin 1/2). Where a defect costs more at a greater charge, by these energies it never takes that charge with the Fermi level in the gap. Around the Rb vacancy (−), its 6 nearest P (at first 3.57 Å away) move about 0.1 Å outwards, its 6 nearest Zn (at first 3.62 Å away) move by under 0.05 Å on average, and its 6 nearest Rb (at first 4.05 Å away) move about 0.15 Å inwards.", "Interstitial Rb (2+), P on Rb (4+), P on Rb (3+), P on Na (4+), P on Na (3+), Zn on P (5+) and Zn on P (4+) are left out, since each doesn't hold that charge here, and takes electrons from the valence band or from distant atoms. P on Na (3−), Rb on P (4−), Rb on P (3−), Na on P (4−) and Na on P (3−) are left out, since each doesn't hold that charge here, and gives electrons to the conduction band or to distant atoms. Whether a defect holds a charge was tested only in PBEsol or r²SCAN, so a state that is left out might be held with the Fermi level between r²SCAN's band edge and HSE06's. The p-type limit lies beyond r²SCAN's own band edge, so such a state could pin the Fermi level sooner. A hole or an electron in a wide orbital that is made of a band's own states is taken to move with that band's edge from r²SCAN to HSE06. The formation energies above include that change, which is 0.60 eV for P on Rb (2+)."]}, "run_times": {"this_property": ["Our DFT code, r²SCAN single point (6 atoms, 72 k-points): 6 s on 4 vCPUs (Intel Xeon).", "Our DFT code, HSE06 single point with band energies (6 atoms, 144 k-points, bands at 4 k-points): 75 s on 16 vCPUs (Intel Xeon).", "Our DFT code, r²SCAN single point with band energies (6 atoms, 144 k-points, bands at 4 k-points): 6 s on 4 vCPUs (Intel Xeon).", "Our DFT code, r²SCAN DFPT Γ-point phonons, permittivity and Born charges with their ground state (6 atoms, 243 k-points, 576-point k-mesh for the density and further k-points of its own for the field's response): 56 s on 16 vCPUs (Intel Xeon).", "pydefect, finite-size charge corrections, 169 runs: 1 to 4 s each on 4 vCPUs, summing to 6.8 min.", "Its runs, timed or not, include those on the perfect crystal, and any on an element, but not those behind its hull of competing phases."]}}